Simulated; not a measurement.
{"formula": "CuHg2AlS4", "space_group": "I-4", "property": "point defect", "of": {"defect": "interstitial H"}, "method": {"name": "HSE06 supercell at one k-point, with the atoms held where r²SCAN left them after a search in PBEsol, and corrected for its size", "program": "VASP 6.6.1, with our DFT code for the band gap and the permittivities, and pydefect 0.10.1 for the correction", "known_error": "Hydrogen's levels were 0.09 eV from measured ones on average in eight semiconductors."}, "notes": ["Only its likeliest places were calculated, so a lower one may have been missed. Only the nearest neighbours are listed, so longer bonds may be left out.", "A shallow level's depth isn't the hybrid's own, since the model takes its mass and permittivity from the study in r²SCAN.", "The remaining notes are on the crystal's structure and ground state.", "r²SCAN puts Cu's and Ag's filled d levels too high, so such a compound's gap is typically 0.6 to 1.1 eV too narrow, and can close."], "caution": "Some of these results are doubtful; see the notes after them.", "structure": {"cell": {"a": 5.648, "c": 10.938}, "sites": [["Cu", "2a", 0, 0, 0], ["Hg", "2b", 0, 0, 0.5], ["Hg", "2c", 0, 0.5, 0.25], ["Al", "2d", 0, 0.5, 0.75], ["S", "8g", 0.2057, 0.2531, 0.8745]], "relaxed_in": "r²SCAN", "starting_structure": "a calculated one from the Alexandria database"}, "values": {"host_band_gap_eV": 1.33, "stable_charges": [1, 0], "transition_levels": [{"charges": "+1/0", "above_valence_band_eV": 1.33, "below_conduction_band_eV": 0.0, "kind": "shallow donor"}]}, "ground_state": {"method": "r²SCAN", "program": "our DFT code", "energy_above_hull_meV_per_atom": 16, "magnetic_order": "none"}, "notes_on_the_results": {"notes": ["Charges from +1 to −1 were calculated, in a supercell of 48 atoms whose images lie 10.5 Å apart. There, at one mean-value k-point, away from Γ, VASP relaxed eleven defect structures with PBEsol, and then, with r²SCAN, the best at each charge that the defect held. A relaxation stops, often at its first step in the second functional, once it is predicted to gain under 4 meV more in the first or 8 meV in the second, and that gain is counted. One that runs out of steps may have up to 50 meV left. The size correction (after Kumagai and Oba) uses a static permittivity of 14.1 to 19.0 by axis, from our DFT code's perturbation theory with r²SCAN. That functional gives this crystal a direct gap of only 0.50 eV, so the permittivity is a rough one, from a coarse k-mesh that avoids the points of high symmetry.", "VASP then ran HSE06 on two of the defect's structures and on the perfect cell, with the atoms held. Those are the states that were stable in r²SCAN or might become so, and the hybrid hasn't tested any other charge. The valence-band top is the perfect cell's highest level, moved by r²SCAN's step from its k-point to the true top, and the gap of 1.3 eV is HSE06's by our DFT code. These values leave out spin–orbit coupling, which narrows the ground state's gap by 0.03 eV.", "As the Fermi level rises through the gap, the defect's charge goes from +1 to 0. (+1/0) is shallow: no deeper state of its electron was found, and a hydrogen-like model with a calculated band mass of 0.14 free-electron masses binds it by under 0.01 eV. No negative state was found to be stable in the gap.", "Counting from the valence-band top, the study from r²SCAN's energies, in the same gap, has (+1/0) shallow, under 0.01 eV from the conduction-band bottom by a hydrogen-like model.", "At a charge of +1, it has 1 S at 1.37 Å.", "In HSE06 some of the charge is in a band at a charge of 0, so that state is left out.", "These further numbers aren't settled. A state at a charge of 0 isn't counted, since some of the charge is in a band. If it is counted, then by HSE06's own states, at +1 and 0, (+1/0) lies 0.81 eV inside the conduction band. The energy of so spread an electron depends on the cell. At its one k-point, the perfect crystal's lowest empty level lies 1.00 eV above the conduction-band bottom, and the electron gains up to 0.12 eV by exchange with itself."]}, "run_times": {"this_property": ["Our DFT code, r²SCAN single point (8 atoms, 4×4×4 k-mesh): 11 s on 4 vCPUs (Intel Xeon Platinum 8259CL).", "Our DFT code, HSE06 single point with band energies (8 atoms, 5×5×5 k-mesh, bands at 1 k-point): 36 s on 16 vCPUs (AMD EPYC).", "Our DFT code, r²SCAN single point with band energies (8 atoms, 5×5×5 k-mesh, bands at 4 k-points): 7 s on 4 vCPUs (Intel Xeon).", "Our DFT code, r²SCAN DFPT permittivity and Born charges with their ground state (8 atoms, 4×4×4 k-mesh): 10 min on 4 vCPUs (Intel Xeon Platinum 8259CL).", "Our DFT code, r²SCAN DFPT Γ-point phonons with their ground state (8 atoms, 4×4×4 k-mesh): 30 min on 4 vCPUs (Intel Xeon Platinum 8259CL).", "pydefect, finite-size charge corrections, 14 runs: 2 to 5 s each on 4 vCPUs (Intel Xeon), summing to 45 s.", "Its runs, timed or not, include those on the perfect crystal, and the semilocal search for the defect's structures."]}}